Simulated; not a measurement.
{"formula": "C14H24FeKN8", "space_group": "I4/m", "property": "magnetocrystalline anisotropy and orbital moments", "method": {"name": "r²SCAN with spin–orbit coupling, by second variation with a local stand-in for r²SCAN's exchange–correlation kernel in the spins' response", "program": "dft", "known_error": "Our tests hardly cover such a crystal, and so don't give its error."}, "notes": ["These values belong to the calculated collinear order, which may well not be the real one, and another order would have others.", "Orbital moments are means over a site's atoms, within atomic spheres, in second variation, and positive where parallel to the atom's spin.", "The finest k-mesh has 384 points, with 240 empty bands and a smearing of 0.05 eV.", "The anisotropy is for 0 K, and includes the dipolar energy. We haven't tested the orbital moments against measurements.", "An element's sites are numbered as they come in the structure.", "The remaining notes are on the crystal's structure and ground state.", "Without a U, the gap in r²SCAN+rVV10 of a compound with moments on an open d shell can be several times too narrow.", "r²SCAN+rVV10 can choose the wrong magnetic order, or give one to a crystal that really has none."], "caution": "Some of these results are doubtful; see the notes after them.", "values": {"anisotropy_constant_MJ_per_m3": -0.031, "anisotropy_energy_meV_per_magnetic_atom": -0.087, "easy_plane_at_right_angles_to": "c", "direction_is_clear_of_the_known_error": null, "orbital_moments_μB": {"spins along c": {"Fe": 0.034, "N2": 0.002}, "spins along [140]": {"Fe": 0.036, "N2": 0.0}}}, "structure": {"cell": {"a": 8.65, "c": 11.975}, "sites": [["K", "2a", 0, 0, 0], ["Fe", "2b", 0, 0, 0.5], ["C", "4e", 0, 0, 0.3386], ["C", "8h", 0.3206, 0.3683, 0], ["C", "16i", 0.0818, 0.614, 0.1779], ["N", "4d", 0, 0.5, 0.25], ["N", "4e", 0, 0, 0.2413], ["N", "8h", 0.214, 0.2855, 0], ["H", "16i", -0.0028, 0.6682, 0.1232], ["H", "16i", 0.0523, 0.3324, 0.3707], ["H", "16i", 0.1358, 0.7, 0.2314]], "relaxed_in": "r²SCAN+rVV10", "starting_structure": "a measured one from the Crystallography Open Database"}, "ground_state": {"method": "r²SCAN+rVV10", "program": "dft", "energy_above_hull_meV_per_atom": 189, "magnetic_order": "ferromagnetic", "kind_of_order_is_decided_in_this_method": false}, "notes_on_the_results": {"notes": ["These values may be far off, even in sign, since it is an insulator whose Fe has 3 of one spin's d orbitals, and 2 of the other's, over 80% full.", "Spin–orbit coupling is added to the collinear state by second variation. In r²SCAN the spin moments within atomic spheres are Fe 0.88 μB. Without spin–orbit coupling, and on a rough k-mesh, the gap is about 1.0 eV.", "The spins come out lying in the plane at right angles to c. Along c they cost 0.087 meV per magnetic atom more, so K = −0.0311 MJ/m³. In our tests on insulators semilocal functionals have missed by as much as this K, so which direction is easiest is in some doubt. The order has less symmetry than the crystal, and these directions are for one of its domains.", "In meV per magnetic atom, the energy along [140] less that along c is made of −0.087 from spin–orbit coupling in second variation and +0.000 from the dipolar fields of every atom's moment, an anion's too (without a sample's shape). Half the change in each element's spin–orbit energy is K +0.000, Fe −0.082, C +0.000, N −0.004, H +0.000. That splits what two elements cause together equally between them, and would add up to the first part if second order were exact.", "The DFT code's own check of how the spins respond is poor here, so second variation may be far off a self-consistent result.", "The remaining notes are on the crystal's structure and ground state.", "Its volume ends 6% smaller than in the measured structure from which it began.", "The magnetic order is undecided, since the lowest states are too close to rank with confidence. The spins lie 8.6 Å or more apart and hardly couple, so they would be paramagnetic at all but the lowest temperatures.", "A distortion to a lower symmetry shifts atoms by up to 0.05 Å, which is averaged out in the structure that is given."]}, "run_times": {"this_property": ["r²SCAN single point with force-theorem magnetic anisotropy, 2 runs (48 atoms, 48 k-points, spin-polarised): 81 s and 9.9 min (384-point k-mesh for the non-self-consistent bands) on 16 vCPUs (AMD EPYC).", "pymatgen, Ewald sums of magnetic dipoles: 2 s on 4 vCPUs (AMD EPYC).", "Together these used 3.0 vCPU-hours."]}}